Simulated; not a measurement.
{"material": "amorphous La₀.₉Lu₀.₁O₀.₉₁N₀.₃₉ on GaP", "family": "amorphous insulators on silicon, germanium and other cubic channels", "design": {"channel": "GaP", "host": "La", "guest": "Lu", "share": 0.1, "nitrogen": 0.3}, "what": "one cell of amorphous La₀.₉Lu₀.₁O₀.₉₁N₀.₃₉", "formula": "La36Lu4N16O36", "method": "Quenched from the melt with the learned potential PET-MAD, which also gave the vibrations, and relaxed with its cell in r²SCAN (our DFT code). The gap with vibrations is from one snapshot, so its difference from the gap at rest is noisy. A gap is at Γ. It passes over one filled level for every 20 anions, and up to as many empty ones that are spread over fewer than ten atoms. The optical permittivity is from r²SCAN in VASP.", "check_against_measurements": {"summary": "This method failed its check, against internal photoemission from one group on 12 channels and photoemission from seven groups on silicon. Between channels, a change in the insulator's conduction edge over the channel's valence edge was 0.68 eV off (root mean square), where 0.5 was allowed and predicting no change gives 0.70. A change of insulator was 0.69 eV off for electrons, against 0.64, and 0.87 for holes, against 0.92. Without silica, both were about twice as far off as predicting no change. Against internal photoemission, the conduction edges of insulators other than silica lay 0.5 eV too low on silicon, on average, and 0.5 eV too high on germanium. Barriers for holes were 0.7 eV too high on average, and Al₂O₃'s and HfO₂'s on silicon 0.9 to 2.3 eV too high. Nine of the alloy channels weren't compared, SiGe among them. The channel's gap, which the barrier for electrons subtracts, is unchecked, as are the density, the permittivity and the bonds.", "properties": {}}, "caveats": ["By our own rule, a cell is partly crystallised if its cations' strongest Bragg peak is over half a perfect crystal's. Glassy ones have 0.15 to 0.4 of it, and some lie between.", "The hybrid's gaps of these glasses can miss those of real films by about 2 eV either way. Silica's is 9.9 eV against a measured 8.9 (Afanas'ev and Stesmans, 2000)."], "quench_ps": 13.8, "partly_crystallised": false, "density_g_cm3": 6.044, "optical_permittivity_zz": 4.942, "gap_ev": {"r2scan": 2.083, "hse06": 2.78, "dielectric_dependent_pbe0": 3.173, "dielectric_dependent_pbe0_with_vibrations": 3.137}, "cations": {"La": {"anions_around": 5.417, "median_bond_angstrom": 2.452}, "Lu": {"anions_around": 5.0, "median_bond_angstrom": 2.196}}, "largest_force_left_ev_angstrom": 0.191, "structure_from_learned_potential": {"lattice_angstrom": [[12.177, 0.0, 0.0], [0.0, 12.177, 0.0], [0.0, 0.0, 12.177]], "sites_fractional": [["Lu", 0.1901, 0.3542, 0.8958], ["La", 0.1132, 0.8019, 0.7016], ["Lu", 0.1339, 0.6309, 0.9223], ["N", 0.4158, 0.1487, 0.2244], ["La", 0.6564, 0.0294, 0.9413], ["La", 0.6903, 0.5347, 0.0232], ["N", 0.155, 0.492, 0.7935], ["O", 0.1697, 0.8676, 0.2664], ["La", 0.0448, 0.2685, 0.6413], ["La", 0.1031, 0.0606, 0.8584], ["La", 0.3304, 0.8736, 0.9336], ["La", 0.2232, 0.5083, 0.4547], ["N", 0.1588, 0.1144, 0.3065], ["N", 0.6553, 0.9829, 0.1337], ["La", 0.1209, 0.4154, 0.1652], ["La", 0.5954, 0.1835, 0.1791], ["O", 0.2656, 0.4033, 0.2913], ["La", 0.9039, 0.6947, 0.1639], ["N", 0.172, 0.2223, 0.7751], ["O", 0.7122, 0.3245, 0.2795], ["O", 0.2304, 0.9575, 0.7593], ["O", 0.0008, 0.673, 0.8027], ["La", 0.3404, 0.168, 0.0453], ["Lu", 0.0067, 0.1796, 0.3589], ["N", 0.0471, 0.5812, 0.5292], ["La", 0.5721, 0.8004, 0.0953], ["La", 0.7287, 0.4956, 0.6885], ["O", 0.2237, 0.5475, 0.0557], ["N", 0.256, 0.7175, 0.8318], ["La", 0.672, 0.5242, 0.3083], ["O", 0.504, 0.1474, 0.9362], ["La", 0.0762, 0.7737, 0.4063], ["La", 0.0689, 0.9922, 0.1695], ["O", 0.0587, 0.736, 0.0473], ["La", 0.7778, 0.97, 0.2818], ["O", 0.2118, 0.816, 0.5321], ["N", 0.3, 0.3429, 0.5454], ["La", 0.8563, 0.784, 0.8641], ["O", 0.5595, 0.6005, 0.1482], ["O", 0.9845, 0.341, 0.3007], ["O", 0.9388, 0.8659, 0.2542], ["N", 0.5266, 0.8695, 0.9179], ["La", 0.4234, 0.714, 0.4393], ["La", 0.5471, 0.3264, 0.8893], ["O", 0.9612, 0.8437, 0.5569], ["O", 0.3645, 0.5862, 0.5683], ["N", 0.7382, 0.9303, 0.7787], ["O", 0.9062, 0.1164, 0.2371], ["O", 0.5386, 0.4736, 0.7123], ["La", 0.8758, 0.2941, 0.8761], ["O", 0.3694, 0.1038, 0.5312], ["La", 0.3417, 0.5508, 0.7543], ["La", 0.561, 0.033, 0.4883], ["O", 0.2555, 0.3287, 0.0616], ["O", 0.4419, 0.9068, 0.3987], ["O", 0.5778, 0.2324, 0.5493], ["O", 0.0132, 0.336, 0.0055], ["O", 0.267, 0.669, 0.3551], ["O", 0.6613, 0.1124, 0.353], ["La", 0.3451, 0.229, 0.6847], ["La", 0.7406, 0.2615, 0.4596], ["O", 0.4948, 0.8418, 0.6069], ["O", 0.7569, 0.6826, 0.7056], ["La", 0.4086, 0.472, 0.1547], ["La", 0.9278, 0.5109, 0.3963], ["La", 0.4987, 0.4224, 0.5302], ["La", 0.3062, 0.2213, 0.3727], ["N", 0.761, 0.7139, 0.0172], ["La", 0.2203, 0.7065, 0.1699], ["O", 0.3601, 0.3623, 0.8371], ["O", 0.9876, 0.9183, 0.7876], ["O", 0.7347, 0.9354, 0.4904], ["La", 0.3317, 0.9356, 0.5983], ["O", 0.8207, 0.4954, 0.1544], ["O", 0.9127, 0.3986, 0.7033], ["La", 0.8685, 0.0031, 0.6551], ["N", 0.7111, 0.4508, 0.4951], ["O", 0.7584, 0.2103, 0.0023], ["N", 0.5356, 0.3704, 0.069], ["Lu", 0.0183, 0.5383, 0.6986], ["N", 0.2057, 0.0256, 0.024], ["La", 0.5961, 0.8004, 0.7573], ["N", 0.3728, 0.8192, 0.1227], ["N", 0.8131, 0.6631, 0.3558], ["La", 0.7961, 0.7589, 0.5214], ["O", 0.4907, 0.5366, 0.3721], ["O", 0.7276, 0.4178, 0.8672], ["La", 0.3406, 0.9623, 0.2507], ["O", 0.053, 0.591, 0.2675], ["O", 0.9282, 0.173, 0.5163], ["La", 0.8514, 0.3, 0.154], ["O", 0.9405, 0.156, 0.7583]]}, "structure_after_r2scan": {"lattice_angstrom": [[12.126, 0.327, -0.326], [0.327, 12.456, -0.169], [-0.326, -0.169, 11.843]], "sites_fractional": [["Lu", 0.2241, 0.3726, 0.8825], ["La", 0.1187, 0.7996, 0.6936], ["Lu", 0.1172, 0.6153, 0.9089], ["N", 0.4277, 0.1091, 0.2853], ["La", 0.6433, 0.0212, 0.946], ["La", 0.6849, 0.5525, 0.9887], ["N", 0.066, 0.4577, 0.8196], ["O", 0.1579, 0.8613, 0.2654], ["La", 0.0713, 0.2917, 0.6307], ["La", 0.1189, 0.0737, 0.8365], ["La", 0.3198, 0.8589, 0.9393], ["La", 0.2083, 0.4921, 0.4495], ["N", 0.153, 0.1206, 0.2681], ["N", 0.6537, 0.9826, 0.1462], ["La", 0.1042, 0.4141, 0.1471], ["La", 0.5683, 0.1661, 0.1819], ["O", 0.3327, 0.386, 0.2972], ["La", 0.886, 0.6967, 0.1632], ["N", 0.202, 0.2315, 0.7755], ["O", 0.8536, 0.3322, 0.3283], ["O", 0.2393, 0.9406, 0.7597], ["O", 0.9965, 0.6925, 0.7904], ["La", 0.3054, 0.1441, 0.0818], ["Lu", 0.0013, 0.2145, 0.334], ["N", 0.0455, 0.5791, 0.5293], ["La", 0.567, 0.8051, 0.1101], ["La", 0.694, 0.4903, 0.6729], ["O", 0.2192, 0.5326, 0.0489], ["N", 0.2462, 0.6974, 0.8341], ["La", 0.6729, 0.5367, 0.2916], ["O", 0.4795, 0.1498, 0.9789], ["La", 0.0725, 0.7684, 0.4026], ["La", 0.0564, 0.9945, 0.1604], ["O", 0.0417, 0.7252, 0.0352], ["La", 0.7916, 0.993, 0.2941], ["O", 0.2299, 0.8176, 0.5299], ["N", 0.2499, 0.322, 0.5488], ["La", 0.896, 0.8171, 0.8961], ["O", 0.5632, 0.61, 0.1239], ["O", 0.0843, 0.3663, 0.3391], ["O", 0.929, 0.8644, 0.2477], ["N", 0.5153, 0.8668, 0.9239], ["La", 0.4127, 0.6958, 0.4505], ["La", 0.5621, 0.3083, 0.9252], ["O", 0.9586, 0.845, 0.5468], ["O", 0.387, 0.5367, 0.556], ["N", 0.7521, 0.9226, 0.7881], ["O", 0.9032, 0.1226, 0.2154], ["O", 0.5762, 0.5865, 0.8098], ["La", 0.9103, 0.3291, 0.8536], ["O", 0.3762, 0.0907, 0.5501], ["La", 0.3899, 0.589, 0.7505], ["La", 0.5509, 0.0659, 0.4614], ["O", 0.2295, 0.3065, 0.0447], ["O", 0.4551, 0.8848, 0.4349], ["O", 0.564, 0.2432, 0.5559], ["O", 0.9642, 0.3247, 0.0483], ["O", 0.2512, 0.6528, 0.3517], ["O", 0.6791, 0.1592, 0.3472], ["La", 0.3673, 0.2413, 0.6768], ["La", 0.764, 0.274, 0.4857], ["O", 0.4666, 0.7491, 0.6511], ["O", 0.7889, 0.6404, 0.6634], ["La", 0.4174, 0.4853, 0.1556], ["La", 0.9275, 0.5068, 0.3821], ["La", 0.4835, 0.3978, 0.4531], ["La", 0.2814, 0.215, 0.3759], ["N", 0.7532, 0.7238, 0.9864], ["La", 0.2111, 0.7031, 0.1634], ["O", 0.387, 0.3998, 0.8262], ["O", 0.001, 0.9309, 0.7816], ["O", 0.7327, 0.9641, 0.4916], ["La", 0.3644, 0.9173, 0.6196], ["O", 0.8067, 0.5037, 0.1495], ["O", 0.8759, 0.404, 0.6496], ["La", 0.864, 0.0094, 0.663], ["N", 0.6676, 0.4425, 0.4733], ["O", 0.7149, 0.1953, 0.9869], ["N", 0.5701, 0.3678, 0.1092], ["Lu", 0.9628, 0.5557, 0.6839], ["N", 0.1932, 0.0153, 0.0155], ["La", 0.6224, 0.7732, 0.7907], ["N", 0.3685, 0.8122, 0.1407], ["N", 0.8012, 0.671, 0.3523], ["La", 0.7887, 0.7723, 0.5174], ["O", 0.4866, 0.5537, 0.3343], ["O", 0.7304, 0.4004, 0.8545], ["La", 0.3303, 0.9394, 0.2876], ["O", 0.0389, 0.5939, 0.256], ["O", 0.96, 0.1874, 0.4977], ["La", 0.8041, 0.2951, 0.1341], ["O", 0.9478, 0.1688, 0.7557]]}, "run_times": ["r²SCAN and HSE06 on the channel's crystal in our DFT code (8 atoms): 15 s on 16 vCPUs (AMD EPYC).", "melt, quench and vibrations of the glass with PET-MAD, 6 runs (92 atoms): 1,698 to 2,398 s each on 4 vCPUs (AMD EPYC).", "r²SCAN relaxation of the glass in our DFT code, 6 runs (92 atoms): 297 to 1,045 s each on 16 vCPUs (AMD EPYC).", "levels of the glass in our DFT code, once with HSE06 and twice with dielectric-dependent PBE0, 6 runs (92 atoms): 598 to 1,269 s each on 16 vCPUs (AMD EPYC, Intel Xeon).", "melt and quench of the insulator on the channel with PET-MAD, 10 runs (209 atoms): 446 to 1,494 s each on 16 vCPUs (AMD EPYC, Intel Xeon).", "r²SCAN relaxation of the stack in our DFT code, 10 runs (209 atoms): 234 to 808 s each on 16 vCPUs (AMD EPYC, Intel Xeon)."]}